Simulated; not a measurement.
{"formula": "Pt6Bi2P", "space_group": "C2/m", "property": "electric field gradients and quadrupole couplings", "method": {"name": "r²SCAN", "program": "dft", "known_error": "In our tests on 74 crystals, 83 quadrupole couplings of various elements lay typically 10% from the measured ones, and within 25% four times in five, though small ones can be far off."}, "notes": ["The gradients are for atoms at rest. Vzz is the tensor's principal value of largest size. A coupling is the size of eQVzz/h, for the isotope's tabulated quadrupole moment Q (Stone, IAEA, INDC(NDS)-0833, 2021, and for Bi arXiv:2503.19488). A site's number counts its element's sites in the structure's order. The gradients are calculated with harder PAW data than usual, which can change the gradients at elements other than Bi by about a tenth.", "Spin–orbit coupling is left out, which can move the gradients at and beside Pt and Bi. In our tests it moved some heavy elements' by next to nothing, and Bi's in Bi₂Se₃ by over half."], "caution": "Some of these results are doubtful; see the notes after them.", "structure": {"cell": {"a": 9.992, "b": 5.681, "c": 5.958, "beta": 106.8}, "sites": [["Pt", "4i", 0.1194, 0, 0.7078], ["Pt", "8j", 0.1346, 0.2531, 0.2988], ["Bi", "4i", 0.3614, 0, 0.1584], ["P", "2a", 0, 0, 0]], "relaxed_in": "r²SCAN", "starting_structure": "a calculated one from the Alexandria database"}, "values": {"sites": {"Pt1": {"Vzz_1e21_V_per_m2": null}, "Pt2": {"Vzz_1e21_V_per_m2": null}, "Bi": {"Vzz_1e21_V_per_m2": -7.88, "asymmetry": 0.82, "Vzz_axis": "towards a neighbouring Pt", "isotope": "209Bi", "quadrupole_coupling_size_MHz": 80.5, "highest_NQR_line_MHz": 12.6}, "P": {"Vzz_1e21_V_per_m2": -1.36, "asymmetry": 0.56}}}, "ground_state": {"method": "r²SCAN", "program": "dft", "energy_above_hull_meV_per_atom": 110, "magnetic_order": "none"}, "notes_on_the_results": {"notes": ["In 10²¹ V/m², Vzz comes out as −10.4 (asymmetry 0.71) at Pt1 and −15.3 (asymmetry 0.87) at Pt2. That isn't given as a value, since it's what is left of large parts that cancel, on which our codes have disagreed.", "By Löwdin's projections, Bi's p orbital along the axis of Vzz holds 0.99 electrons, and the two across it 0.94 each on average. These counts move charge from anions to cations, so they compare only between sites with like neighbours, and to about 0.03 electron. In our tests an imbalance of under 0.2 electron followed the gradient poorly.", "At P, a coarser mesh of k-points may change the gradient by up to a quarter, or by 0.04 × 10²¹ V/m² where it is small.", "Where the asymmetry is near 1, Vzz's sign and axis say little."]}, "run_times": {"this_property": ["r²SCAN single point with electric field gradients, 2 runs (9 atoms, 800 eV cutoff): 72 s (1,089 k-points) and 88 s (2,700 k-points) on 16 vCPUs.", "r²SCAN single point (9 atoms, 540 k-points): 25 s on 16 vCPUs (Intel Xeon).", "Together these used 49 vCPU-minutes."]}}